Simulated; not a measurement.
{"formula": "Cr2RuRh", "space_group": "Pmmn", "property": "electric field gradients and quadrupole couplings", "method": {"name": "r²SCAN", "program": "dft", "known_error": "In our tests on 74 crystals, none a known magnet or with a U, 83 quadrupole couplings lay typically 10% from the measured ones, but small ones can be far off, and in four salts with nearly degenerate d orbitals Fe's Mössbauer splittings were mostly 1.6 to 3 times too large."}, "notes": ["The gradients are for atoms at rest. Vzz is the tensor's principal value of largest size. A coupling is the size of eQVzz/h, for the isotope's tabulated quadrupole moment Q (Stone, IAEA, INDC(NDS)-0833, 2021).", "The gradients are those of the magnetic state, whose order, uneven filling of the orbitals or slight distortion can give a site a gradient or an asymmetry that the structure's symmetry forbids. Where it makes a site's atoms differ, the largest is given. An NQR line leaves out the hyperfine field of that order, which would split it.", "The remaining notes are on the crystal's structure and ground state.", "r²SCAN puts the magnetic metals Cr, Fe and Co too low in energy beside many of their compounds, so one that has been made can seem unstable, most of all where that element is among its competing phases.", "r²SCAN can give a metal moments that are too large, or that the real one lacks, and can choose the wrong order.", "r²SCAN's large moments on Cr made several metals' volumes over 5% too large in our tests."], "caution": "Some of these results are doubtful; see the notes after them.", "structure": {"origin_choice": 2, "cell": {"a": 4.278, "b": 5.498, "c": 4.54}, "sites": [["Cr", "4e", 0.25, 0.501, 0.1805], ["Ru", "2a", 0.25, 0.25, 0.692], ["Rh", "2b", 0.25, 0.75, 0.6845]], "relaxed_in": "r²SCAN", "starting_structure": "a calculated one from the Alexandria database"}, "values": {"sites": {"Cr": {"Vzz_1e21_V_per_m2": 1.92, "asymmetry": 0.6, "Vzz_axis": "at 66° to its shortest bond (to Ru)", "isotope": "53Cr", "quadrupole_coupling_size_MHz": 6.97, "highest_NQR_line_MHz": 3.69}, "Ru": {"Vzz_1e21_V_per_m2": -2.2, "asymmetry": 0.76, "isotope": "101Ru", "quadrupole_coupling_size_MHz": 24.4, "highest_NQR_line_MHz": 6.73}, "Rh": {"Vzz_1e21_V_per_m2": -2.86, "asymmetry": 0.38}}}, "ground_state": {"method": "r²SCAN", "program": "dft", "energy_above_hull_meV_per_atom": 55, "magnetic_order": "antiferromagnetic"}, "notes_on_the_results": {"notes": ["By Löwdin's projections, Cr's d orbitals hold 4.98 electrons, and dxy + dx²−y² − (dxz + dyz)/2 − dz² is +0.10, with z along the axis of Vzz. These counts move charge from anions to cations, so they compare only between sites with like neighbours, and to about 0.03 electron. A positive imbalance makes Vzz more positive, but uneven p orbitals, which aren't counted, often outweigh it.", "At Ru and Rh, a coarser mesh of k-points may change the gradient by up to a quarter, or by 0.04 × 10²¹ V/m² where it is small.", "The remaining notes are on the crystal's structure and ground state.", "In its magnetic order, a distortion strains the crystal by up to 0.3% and shifts atoms by up to 0.04 Å, which is averaged out in the structure that is given."]}, "run_times": {"this_property": ["r²SCAN single point with electric field gradients, 2 runs (16 atoms, spin-polarised): 46 s (448 k-points) and 77 s (900 k-points) on 16 vCPUs (AMD EPYC).", "r²SCAN single point (16 atoms, 448 k-points, spin-polarised): 47 s on 16 vCPUs (AMD EPYC).", "Together these used 45 vCPU-minutes."]}}